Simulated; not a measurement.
{"formula": "Ag2Bi2PdO6", "space_group": "C2/m", "property": "effective masses", "method": {"name": "r²SCAN without spin–orbit coupling or phonons, as the bare bands' conductivity masses, averaged over each edge's carriers at 300 K", "program": "The DFT code and BoltzTraP2 26.3.1"}, "notes": ["A carrier's mass is the harmonic mean over directions.", "The distance to the next band is the least at one k-point, among the states within 0.1 eV of the edge.", "Spin–orbit coupling on its heavy atoms can change the masses markedly.", "Coordinates of k are in the reciprocal axes of the conventional cell.", "The remaining notes are on the crystal's structure and ground state.", "r²SCAN puts Cu's and Ag's filled d levels too high, so such a compound's gap is typically 0.8 to 1.5 eV too narrow, and can close."], "caution": "Some of these results are doubtful; see the notes after them.", "structure": {"cell": {"a": 5.729, "b": 10.833, "c": 6.19, "beta": 94.27}, "sites": [["Ag", "4g", 0, 0.1335, 0], ["Bi", "4h", 0, 0.3434, 0.5], ["Pd", "2c", 0, 0, 0.5], ["O", "4i", 0.3211, 0, 0.6614], ["O", "8j", 0.1304, 0.136, 0.3197]], "relaxed_in": "r²SCAN", "starting_structure": "a calculated one from the Alexandria database"}, "values": {"electron_mass_mₑ": 0.75, "electron_masses_by_direction_mₑ": {"at 13° from [101]": 0.46, "at 9° from [10−1]": 0.83, "along b": 1.6}, "electron_density_of_states_mass_mₑ": 0.86, "effective_density_of_conduction_states_at_300_K_per_cm3": 2e+19, "conduction_bottom_at": "zone-boundary point k = (0, 1, 0.5)", "distance_to_the_next_conduction_band_eV": 0.84, "hole_mass_mₑ": 2.0, "hole_masses_by_direction_mₑ": {"at 8° from [101]": 0.89, "along b": 5.4, "at 3° from [10−1]": 5.9}, "hole_density_of_states_mass_mₑ": 5.7, "effective_density_of_valence_states_at_300_K_per_cm3": 3.4e+20, "valence_top_at": "near k = (0.3, 0.01, −0.31)", "distance_to_the_next_valence_band_eV": 0.33}, "ground_state": {"method": "r²SCAN", "program": "dft", "energy_above_hull_meV_per_atom": 140, "magnetic_order": "none"}, "notes_on_the_results": {"notes": ["The gap of these bands, 0.57 eV, is well under HSE06's with spin–orbit coupling, 1.32, so their edges may be other states than the real ones, or have other shapes."], "on_the_method": {"known_error": "These bands' gap is far from HSE06's, which our tests don't cover, and a light band's mass can then be off by a factor of two or more."}}, "run_times": {"this_property": ["r²SCAN single point with band energies, 5 runs (11 atoms, 120 k-points): from 9 s (bands at 90 k-points) to 15 s (bands at 320 k-points) on 16 vCPUs (AMD EPYC), summing to 67 s.", "r²SCAN single point with band energies (11 atoms, 120 k-points, bands at 1 k-point): 12 s on 4 vCPUs (AMD EPYC).", "BoltzTraP2, band interpolation and Boltzmann transport (11 atoms, 3 bands, 608 irreducible k-points): 6 s on 4 vCPUs (Intel Xeon).", "Together these used 19 vCPU-minutes."]}}